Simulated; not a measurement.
{"material": "amorphous As₁₆Se₅₃Te₃₁", "family": "selector and phase-change alloys", "design": {"base": "Se", "second": "Te", "second_percent": 31, "third": "As", "third_percent": 16, "fourth": null, "fourth_percent": 0}, "nominal_atomic_percent": {"As": 16.0, "Se": 53.0, "Te": 31.0}, "method": "One cell of this glass. A learned potential (a NEP) made a melt of about 100 atoms at 1400 K. The DFT code then cooled it on r²SCAN+rVV10's own forces, from 1200 to 300 K at 14 K/ps under 0.3 GPa, at Γ, with large-core PAW datasets, a cutoff of 300 eV, a smearing of 0.15 eV, steps of 10 fs and a loose convergence of the electrons. It then relaxed the atoms and the volume at 0 K, with its usual datasets. One cell's values scatter about the glass's. The load was chosen to bring six trial glasses near their measured densities when a learned potential cooled them. So fast a quench leaves more disorder than a real glass has, and the composition may really crystallise or unmix. The DFT code calculated the cells in r²SCAN+rVV10 at Γ, without spin. A cell counts as relaxed if no force is over 0.15 eV/Å. A learned potential proposes how the ions follow a strain or a field, and directions in which it slides are pinned. That can leave one cell's modulus a fifth too high. The moduli are Voigt's averages, an upper bound. Neighbours are counted within 0.4 Å of the sum of their covalent radii but not across four-membered rings, and their means are over the atoms. The mean bond length averages each kind of bond's median. The formation energy is from the elements' crystals, in the same build and at the same cutoff but on their own k-meshes, with no correction. The electrons' responses are plain r²SCAN's. ε∞ and the Born charges are by perturbation theory, on a shifted 2×2×2 mesh. The spectrum is the DFT code's, of independent electrons on a 2×2×2 mesh, with the empty bands raised by HSE06's shift. Tauc's line is fitted where α is 100,000 to 400,000 per cm. The index is at 1550 nm, from that spectrum alone. The index leaves out the defects' absorption, below the Tauc gap or under 0.25 eV in r²SCAN. From that cut up to the foot of the range of Tauc's fit, or to 0.2 eV above the cut if that is higher, ε₂ is capped by a curve of Tauc's form, (1 − cut/E)², which is scaled to meet the spectrum there, so that ε₂ falls to zero with no step. That shape is a choice. The cut, and the share of ε₂ that the cap keeps, are the whole glass's. A nearly gapless cell's index can be a fifth from the others'.", "check_against_measurements": "None of these values has been checked against measurements.", "atoms_in_the_cell": {"As": 16, "Se": 53, "Te": 31}, "density_g_per_cm3": 4.745, "mean_coordination": 2.2, "mean_bond_length_angstrom": 2.513, "formation_energy_ev_per_atom": 0.044, "static_dielectric_constant": 14.465, "refractive_index": 3.117, "tauc_gap_ev": 1.221, "electronic_dielectric_constant": 9.704, "hse06_gap_between_levels_at_gamma_ev": 1.164, "failures": ["It gave no elastic constants. They came out unstable, which this method's noise can cause."], "structure_relaxed_by_dft": {"cubic_cell_side_angstrom": 14.84, "positions_angstrom": {"As": [[0.48, 10.234, 4.415], [8.529, 1.553, 14.615], [11.134, 13.836, 14.54], [12.081, 13.063, 8.142], [12.202, 6.092, 8.979], [14.036, 0.492, 6.564], [5.265, 0.923, 6.275], [6.43, 10.542, 8.381], [14.697, 12.26, 3.106], [9.371, 5.655, 4.923], [12.677, 9.723, 9.415], [10.54, 1.599, 3.777], [6.11, 13.428, 6.154], [4.466, 4.789, 4.872], [14.779, 6.679, 4.586], [4.48, 0.667, 3.297]], "Se": [[3.536, 6.422, 3.357], [6.497, 3.477, 11.175], [2.871, 11.466, 14.175], [4.061, 0.319, 11.662], [14.535, 6.079, 9.737], [5.915, 10.26, 13.06], [7.728, 11.382, 1.165], [11.001, 5.063, 10.791], [7.398, 6.436, 3.733], [4.64, 7.1, 9.743], [3.338, 5.571, 13.923], [5.902, 14.391, 12.846], [2.662, 3.174, 5.021], [5.492, 1.143, 1.145], [2.121, 11.485, 3.183], [7.011, 9.766, 5.271], [9.119, 14.426, 13.382], [13.77, 3.629, 0.3], [10.989, 11.54, 13.811], [8.531, 13.881, 6.178], [5.59, 12.153, 9.913], [7.233, 5.004, 0.012], [6.072, 3.532, 3.523], [12.858, 14.484, 12.889], [10.897, 7.121, 3.782], [0.776, 13.656, 5.891], [10.743, 0.486, 10.06], [7.912, 8.704, 3.371], [3.393, 7.847, 5.261], [5.559, 5.72, 8.027], [13.214, 11.036, 7.489], [10.697, 2.568, 0.171], [12.762, 3.916, 8.07], [5.325, 1.028, 8.716], [2.235, 0.318, 2.432], [9.98, 3.426, 2.277], [7.745, 9.076, 9.823], [14.062, 11.284, 0.977], [10.891, 2.975, 7.027], [2.358, 12.909, 9.438], [9.078, 0.078, 2.617], [0.577, 4.022, 1.958], [14.647, 8.456, 2.933], [12.163, 14.006, 5.901], [13.506, 7.718, 6.348], [6.596, 9.465, 0.324], [13.952, 1.974, 4.625], [10.964, 11.212, 10.41], [9.276, 6.963, 6.972], [4.99, 13.898, 0.123], [12.712, 0.899, 2.959], [1.259, 2.253, 12.698], [1.672, 9.909, 10.791]], "Te": [[7.113, 14.181, 9.419], [0.137, 13.7, 10.401], [0.655, 2.001, 10.208], [9.324, 2.226, 8.924], [2.655, 14.433, 7.391], [14.185, 10.85, 11.339], [14.53, 5.053, 13.201], [0.342, 8.093, 8.242], [8.341, 3.577, 12.79], [10.178, 10.757, 1.255], [12.04, 1.827, 11.918], [1.524, 4.401, 6.94], [5.614, 13.136, 3.593], [13.55, 7.585, 13.963], [9.43, 12.836, 4.046], [4.085, 9.274, 8.591], [4.548, 10.065, 4.646], [2.399, 9.114, 14.766], [12.75, 5.365, 3.562], [5.688, 6.51, 13.631], [9.67, 11.96, 8.268], [3.862, 2.844, 12.367], [2.814, 3.585, 9.272], [8.017, 5.483, 8.643], [0.551, 12.758, 14.29], [2.353, 7.764, 12.284], [8.216, 10.457, 11.881], [7.218, 2.57, 5.592], [10.922, 7.003, 14.358], [2.549, 2.585, 1.213], [9.906, 7.173, 11.833]]}}, "youngs_modulus_gpa": null, "run_times": ["melt and quench on a learned NEP in LAMMPS, and an anneal on PET-MAD-S 1.6, of which only 4 hot melts are used here, 6 runs (100 atoms): 678 to 1,324 s each on 4 vCPUs (AMD EPYC, Intel Xeon).", "r²SCAN+rVV10 dynamics in the DFT code, for one of a quench's four stages, 16 runs (100 atoms): 183 to 283 s each on one H100.", "r²SCAN+rVV10 relaxation, 4 runs (100 atoms): 399 to 1,202 s each on 8 vCPUs (Intel Xeon).", "r²SCAN optical spectrum and HSE06 levels in the DFT code, 4 runs (100 atoms): 125 to 209 s each on 16 vCPUs (AMD EPYC, Intel Xeon).", "r²SCAN+rVV10 elastic constants in the DFT code, with the ions' moves proposed by the learned potential PET-MAD-S 1.6, 3 runs (100 atoms): 270 to 361 s each on 16 vCPUs (AMD EPYC).", "r²SCAN response to a field in the DFT code, 4 runs (100 atoms): 22 to 25 s each on one H100.", "r²SCAN+rVV10 force constants in the DFT code, along moves proposed by the learned potential PET-MAD-S 1.6, 4 runs (100 atoms): 169 to 227 s each on 16 vCPUs (AMD EPYC).", "elastic constants in the DFT code, with no result: 357 s on 16 vCPUs (AMD EPYC)."]}